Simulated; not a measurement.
{"formula": "La2Au4InAl3", "space_group": "P-4m2", "property": "orbital make-up of the electronic states", "method": {"name": "r²SCAN, with Löwdin's projections of the states", "program": "our DFT code", "known_error": "In our tests on 61 crystals, our DFT code and VASP agreed within 0.05 eV on a centre and 1 point on a share nine times in ten, but another choice of orbitals often changes a share by 10 to 60% of itself, and typically moves a centre by 0.1 eV, or by 0.3 for an early metal's d and 0.7 for a metal's p."}, "notes": ["Our DFT code projects the states on free atoms' orbitals, made orthogonal by Löwdin's method, and our own script averages over energy, so counts and shares are approximate.", "A shell's centre is the mean energy of the middle 80% of its filled states, over all its element's atoms, and its marks are the means around their 10% and 90% points. Its count includes its share of the bonds, so a formally empty shell has one too.", "Energies are from the Fermi level, and states are counted down to −12 eV, or −17 for La 5d, In 5s, In 5p and Al 3p. A shell may have gaps between its marks, so its centre is a mean and needn't be a level. Weight in a distant band can pull a mark far out, and the centre too.", "Densities of states are of both spins, and are converged to about 5%, except beside narrow peaks and in dips. Those at the Fermi level are averaged over about 0.1 eV, so beside a steep edge they take in its tail.", "The rest of the states lies in shells that aren't named, such as most elements' outer s, or in no orbital, as between the atoms. Most metals' empty p shells aren't projected on, so their neighbours' counts and shares take in part of that weight.", "The d shell of La is wide enough to take in part of the neighbours' states, so its weight in the filled states and at the Fermi level can be too high.", "The f shell of La is empty in the free atom, so its count is mixed in from other states, and its weight in the filled states and at the Fermi level depends much on the projection.", "These states are calculated without spin–orbit coupling, which would split Au 5d and In 5p."], "structure": {"cell": {"a": 4.501, "c": 10.677}, "sites": [["La", "2g", 0, 0.5, 0.244], ["Au", "1a", 0, 0, 0], ["Au", "1b", 0.5, 0.5, 0], ["Au", "2g", 0, 0.5, 0.6437], ["In", "1c", 0.5, 0.5, 0.5], ["Al", "1d", 0, 0, 0.5], ["Al", "2g", 0, 0.5, 0.8786]], "relaxed_in": "r²SCAN", "starting_structure": "a calculated one from the Alexandria database"}, "values": {"filled_shells": {"La 5d": {"electrons_per_atom": 2.1, "centre_eV": -2.28, "lower_mark_eV": -6.5, "upper_mark_eV": -0.2}, "La 4f": {"electrons_per_atom": 0.1, "centre_eV": -1.92, "lower_mark_eV": -5.5, "upper_mark_eV": -0.2}, "Au 5d": {"electrons_per_atom": 9.5, "centre_eV": -5.24, "lower_mark_eV": -6.3, "upper_mark_eV": -4.1}, "In 5s": {"electrons_per_atom": 1.2, "centre_eV": -5.98, "lower_mark_eV": -8.7, "upper_mark_eV": -1.9}, "In 5p": {"electrons_per_atom": 2.3, "centre_eV": -3.07, "lower_mark_eV": -7.0, "upper_mark_eV": -0.5}, "Al 3p": {"electrons_per_atom": 2.3, "centre_eV": -2.93, "lower_mark_eV": -6.6, "upper_mark_eV": -0.4}}, "states_at_the_fermi_level_per_eV_per_atom": 0.55, "mean_states_per_eV_per_atom_in_ranges_from_the_fermi_level": {"−1.5 to 0 eV": 0.53, "−0.3 to 0 eV": 0.52, "0 to 0.3 eV": 0.48, "0 to 1.5 eV": 0.39}, "shares_at_the_fermi_level_percent": {"La 5d": 39, "Al 3p": 29, "Au 5d": 8, "In 5p": 7, "La 4f": 4, "the rest": 12}, "states_at_the_fermi_level_per_eV_per_atom_of_its_element": {"La 5d": 1.09, "La 4f": 0.1, "Au 5d": 0.12, "In 5s": 0.027, "In 5p": 0.38, "Al 3p": 0.54}}, "ground_state": {"method": "r²SCAN", "program": "our DFT code", "energy_above_hull_meV_per_atom": 20, "magnetic_order": "none"}, "notes_on_the_results": {"notes": ["Within 1.5 eV of the Fermi level the density of states, per eV and atom and averaged over about 0.1 eV, is highest (0.68) at −0.70 eV. It stays above half of that from −1.58 to +0.78 eV, which reaches beyond those 1.5 eV. Within 1.5 eV of the Fermi level it is lowest (0.33) at +0.90 eV."]}, "run_times": {"this_property": ["Our DFT code, r²SCAN single point with density of states (10 atoms, 256 k-points, 1,350-point k-mesh for the density of states): 35 s on 16 vCPUs (AMD EPYC)."]}}